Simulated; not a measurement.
{"title": "Diffusion of W through CsCl-type RuSi, by Ru vacancies", "series": ["Guests in CsCl-type RuSi, on the Ru site", "W in silicides, on a metal's site"], "method": "Plane-wave PAW DFT in our DFT code, in a neutral periodic cell of the ideal crystal, of fixed size, at 0 K, with no zero-point energy or spin–orbit coupling. The learned potential PET-OMat-S 1.0 proposed starting structures, and gives none of the values. r²SCAN relaxed them with quicker settings: a 2×2×2 k-mesh, a smearing of 0.2 eV, coarser grids, larger cores for a host's late metals, and plane waves that fade out around 390 eV. r²SCAN's energies are single points at those structures, on a 6×6×6 mesh (interpolated from a coarser one) with that cutoff at 450 eV and a search for lower electronic and magnetic states, and are extrapolated from a smearing of 0.1 eV to none. PBEsol, RPBE and optB86b-vdW gave single points on the coarse mesh, with spin only where r²SCAN has moments and with those structures stretched to each one's own lattice, and take r²SCAN's correction for the mesh.", "search": "The potential found 7 forms and tried 39 paths between them. r²SCAN then made 8 relaxations, screened the saddles that could matter by single points, and made 2 climbing-image elastic bands, from bent starts. No saddle's vibrations were calculated. The search allows one vacancy, within 5.3 Å of the guest, and at most one host atom on a wrong site, so it leaves out clusters of vacancies. This is diffusion through the perfect lattice, while in a real film grain boundaries are often much faster.", "definitions": "The migration barrier is the highest saddle of the lowest path found on which the guest can travel without end, over the defect's lowest form. The pair has to travel as a whole, so the vacancy must also get round the guest, or leave it and come back. A binding energy is positive where the two attract. The activation energies are the highest saddle over the lone guest on its site, with and without the cost of making the vacancy, and hold at low temperature while few guests are paired. But where a vacancy costs less than the binding energy, most guests on these sites are paired in equilibrium, so the one with equilibrium vacancies counts from the pair, and equals the migration barrier. Clusters aren't allowed for. A guest that prefers another sort of site has to pay that difference too. A removed host atom goes to a reservoir at either of two limits. Each is where the host meets that pure element (hexagonal close-packed Ru; diamond-cubic Si) or, if that comes first, where the other element's vacancies cost nothing. Each method has its own limits, which are named as in r²SCAN. These are outer bounds, which ignore antisites, the host's other compounds and any that the guest would form. A relaxation volume is by how much the defect would swell a free crystal, and directions are on the conventional cell's three axes.", "known_errors": "Against measurements, the main method's activation energies with equilibrium vacancies, taken at a pure element's chemical potential or midway between the two and not at these records' narrower limits, were 51% off on average (2.25 eV, and at worst 101% too high, for Mo in MoSi₂) for 10 cases in TiC, ZrC, NbC, NiAl, MoSi₂, TiSi₂, CoSi₂ and TiN, and 9 were too high. That misses our mark for the values. The other functionals erred alike. The cell's size and the search's limits explain a part. The rest, which wasn't tested, is probably that real samples are off stoichiometry, and diffuse by clusters of defects or along boundaries. So diffusion in a real film may be many decades faster. The barrier wasn't checked apart from the other terms. In tests, a final mesh 1.6 times as dense moved 9 barriers by 0.01 eV on average (0.4% of their size, and 0.03 eV at most), and 21 vacancies' formation energies by 0.03 eV on average (1.4% of their size, and 0.13 eV at most). Cells of twice the size moved 14 barriers by 0.09 eV on average (3.0% of their size, and 0.39 eV at most), and 12 vacancies' formation energies by 0.07 eV on average (2.3% of their size, and 0.29 eV at most). VASP in our DFT code's place moved 7 barriers by 0.01 eV on average (0.3% of their size, and 0.02 eV at most), and 4 vacancies' formation energies by 0.01 eV on average (0.3% of their size, and 0.02 eV at most). The search can miss a lower path or form. Of 53 routes that a test searched again, twice as hard and with other potentials, 4 ended with a saddle or a resting form over 0.1 eV lower, and 2 with one that much higher, by up to 23% of the barrier. Binding energies are less sure in proportion. The denser mesh moved 7 of them by 0.03 eV on average (9% of their size, and 0.06 eV at most), and the larger cells moved 10 by 0.04 eV (10%, and 0.14 eV at most).", "doubts": ["Some of these results are doubtful; see the notes after them."], "host": {"name": "CsCl-type RuSi", "structure": "CsCl type", "space_group": "Pm-3m (221)", "r²SCAN lattice constants, Å": [2.914, 2.914, 2.914], "r²SCAN bulk modulus, GPa": 279, "supercell": "108 sites, at least 12.36 Å from their images", "formation energy, eV per atom": {"r²SCAN": -0.65, "PBEsol": -0.71, "RPBE": -0.6, "optB86b-vdW": -0.59}, "r²SCAN mean Bader charges, e": {"Ru": -0.78, "Si": 0.78}, "r²SCAN chemical potentials, in eV from the pure elements'": {"Si-rich": {"Ru": -1.3, "Si": 0.0}}}, "values": {"migration barrier, eV": {"r²SCAN": 3.74, "PBEsol": 3.6, "RPBE": 3.31, "optB86b-vdW": 3.45}, "vacancy's formation energy, eV": {"against pure Ru": {"r²SCAN": 1.98, "PBEsol": 2.03, "RPBE": 1.86, "optB86b-vdW": 1.89}, "Ru-rich (where Si vacancies cost nothing)": {"PBEsol": 1.52, "RPBE": 1.13, "optB86b-vdW": 1.31}, "Si-rich": {"r²SCAN": 0.68, "PBEsol": 0.6, "RPBE": 0.66, "optB86b-vdW": 0.71}}, "activation energy with equilibrium vacancies, eV": {"Ru-rich (where Si vacancies cost nothing)": {"r²SCAN": 4.86, "PBEsol": 5.27, "RPBE": 4.58, "optB86b-vdW": 4.91}, "Si-rich": {"r²SCAN": 4.59, "PBEsol": 4.35, "RPBE": 4.11, "optB86b-vdW": 4.31}}, "binding energy of the lowest pair, eV": {"r²SCAN": -0.17, "PBEsol": -0.15, "RPBE": -0.14, "optB86b-vdW": -0.14}, "activation energy at a fixed concentration of vacancies, eV": {"r²SCAN": 3.91, "PBEsol": 3.75, "RPBE": 3.45, "optB86b-vdW": 3.6}, "r²SCAN binding energy of a pair 5.05 Å apart, eV": -0.21, "the path's highest hop that moves the guest": {"in which": "the guest moves 2.93 Å", "its top over the lowest pair, eV": {"r²SCAN": 3.74, "PBEsol": 3.6, "RPBE": 3.31, "optB86b-vdW": 3.45}}, "directions": "That barrier is for travel in all three dimensions."}, "rates": {"about": "Each is log₁₀ of a rate in s⁻¹, as ν exp(−E/kT) with that functional's energy. ν is 3.2 THz, the frequency in a sine-shaped well of the limiting hop's r²SCAN height, length and mass. That leaves out the entropy and the number of equivalent hops, which can add two or more decades, and an error of 0.1 eV is 0.75 decades at 400 °C.", "one pair's passages over the highest saddle": {"100 °C": {"r²SCAN": -38.0, "PBEsol": -36.1, "RPBE": -32.2, "optB86b-vdW": -34.1}, "400 °C": {"r²SCAN": -15.5, "PBEsol": -14.4, "RPBE": -12.3, "optB86b-vdW": -13.4}, "800 °C": {"r²SCAN": -5.0, "PBEsol": -4.4, "RPBE": -3.0, "optB86b-vdW": -3.7}}}, "the lowest form, in r²SCAN": {"form": "The guest is on a site of Ru, 0.04 Å from its centre. Empty site: Ru (4.1 Å from the guest).", "guest's nearest atoms' distances, Å": {"Si": [2.52, 2.52, 2.52, 2.52, 2.54, 2.54, 2.54, 2.55], "Ru": [2.97, 2.97, 2.98, 2.98, 3.0, 3.0]}, "guest's Bader charge, e": -0.01, "guest's Bader volume, Å³": 14.7, "guest's moment, μB": 0.0, "relaxation volume, Å³": -3.0, "atoms around the guest (x y z from it, Å)": "Si -1.48 1.47 1.42; Si -1.48 -1.47 1.42; Si 1.43 -1.47 -1.48; Si 1.43 1.47 -1.48; Si 1.50 1.39 1.50; Si 1.50 -1.39 1.50; Si -1.48 1.45 -1.48; Si -1.48 -1.45 -1.48; Ru -0.03 0.00 2.97; Ru 2.97 0.00 -0.03; Ru -0.03 2.98 -0.03; Ru -0.03 -2.98 -0.03; Ru -3.00 0.00 -0.03; Ru -0.03 0.00 -3.00"}, "the highest saddle, in r²SCAN": {"on a hop in which": "the guest moves 2.93 Å", "guest's nearest atoms' distances, Å": {"Si": [2.37, 2.37, 2.37, 2.37]}, "guest's Bader charge, e": -0.09, "guest's Bader volume, Å³": 18.0, "guest's moment, μB": 0.0, "relaxation volume, Å³": 3.3, "atoms around the guest (x y z from it, Å)": "Si 1.68 1.68 0.00; Si -1.68 1.68 0.00; Si 1.68 -1.68 0.00; Si -1.68 -1.68 0.00; Ru 0.00 2.87 -1.44; Ru 2.87 0.00 1.44; Ru 2.87 0.00 -1.44; Ru 0.00 2.87 1.44; Ru -2.87 0.00 -1.44; Ru 0.00 -2.87 -1.44; Ru 0.00 -2.87 1.44; Ru -2.87 0.00 1.44; Si -1.36 -1.36 2.84; Si -1.36 -1.36 -2.84; Si 1.36 1.36 2.84; Si 1.36 1.36 -2.84; Si 1.36 -1.36 -2.84; Si -1.36 1.36 -2.84; Si 1.36 -1.36 2.84; Si -1.36 1.36 2.84"}, "path": {"about": "Energies here are r²SCAN's with the quicker settings, over form A, which is the lowest with the final ones. These hops can be repeated without end, and each round advances the guest by 2.06 Å along [1 0 -1] on average.", "forms": {"A": {"energy, eV": 0.0, "form": "The guest is on a site of Ru, 0.04 Å from its centre. Empty site: Ru (4.1 Å from the guest)."}, "B": {"energy, eV": 0.15, "form": "The guest is on a site of Ru, 0.01 Å from its centre. Empty site: Ru (2.9 Å from the guest)."}}, "hops": [{"from": "A", "to": "B", "in which": "an atom of Ru moves 2.94 Å", "top, eV": 3.32}, {"from": "B", "to": "B", "in which": "the guest moves 2.93 Å", "top, eV": 3.45}, {"from": "B", "to": "A", "in which": "an atom of Ru moves 2.94 Å", "top, eV": 3.32}]}, "notes_on_the_results": {"doubts": ["In r²SCAN the guest and a vacancy on the Ru sites still repel by 0.21 eV when 5.05 Å apart. If that comes from the cell's size, that site's solution, binding and activation energies are off by up to as much."]}, "run_times": ["r²SCAN relaxation of the perfect supercell, in our DFT code (108 atoms): 90 s on 16 vCPUs (Intel Xeon).", "r²SCAN single points at the full cutoff, on the fine mesh with a search for lower electronic states, and on the coarse mesh, in our DFT code, 7 runs (107 to 108 atoms): 40 to 54 s each on one H100.", "single points in PBEsol, RPBE, optB86b-vdW, in our DFT code, 4 runs (107 to 108 atoms): 10 to 21 s each on one H100.", "relaxations of a reference crystal or molecule in each functional, in our DFT code, 8 runs (1 to 8 atoms): 5 to 13 s each on 8 vCPUs (AMD EPYC).", "a search for forms and paths with the learned potential PET-OMat-S 1.0, which only proposes structures (107 atoms): 596 s on 8 vCPUs (Intel Xeon).", "a stretch of the search for the lowest path, which is many r²SCAN relaxations and elastic bands, in our DFT code (107 atoms): 71 s on one H100.", "a search for single sites' forms with the learned potential PET-OMat-S 1.0, which only proposes structures, 2 runs (107 to 108 atoms): 47 to 286 s each on 4 vCPUs (AMD EPYC, Intel Xeon).", "r²SCAN relaxations of one site, in our DFT code, 2 runs (107 to 108 atoms): 37 to 96 s each on 8 vCPUs (AMD EPYC, AMD EPYC 9755)."]}